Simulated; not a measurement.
{"formula": "HfAu6Zn5", "space_group": "P2/m", "property": "orbital make-up of the electronic states", "method": {"name": "r²SCAN, with Löwdin's projections of the states", "program": "our DFT code", "known_error": "In our tests on 61 crystals, our DFT code and VASP agreed within 0.05 eV on a centre and 1 point on a share nine times in ten, but another choice of orbitals often changes a share by 10 to 60% of itself, and typically moves a centre by 0.1 eV, or by 0.3 for an early metal's d and 0.7 for a metal's p."}, "notes": ["Our DFT code projects the states on free atoms' orbitals, made orthogonal by Löwdin's method, and our own script averages over energy, so counts and shares are approximate.", "A shell's centre is the mean energy of the middle 80% of its filled states, over all its element's atoms, and its marks are the means around their 10% and 90% points. Its count includes its share of the bonds, so a formally empty shell has one too.", "In our tests against measurement (in arXiv:1505.05245 and arXiv:2007.11150), r²SCAN put the d states of Zn and Cd 1.6 to 3.2 eV too high.", "Energies are from the Fermi level, and states are counted down to −12 eV, or −17 for Hf 5d and Zn 3d. A shell may have gaps between its marks, so its centre is a mean and needn't be a level. Weight in a distant band can pull a mark far out, and the centre too.", "Densities of states are of both spins, and are converged to about 5%, except beside narrow peaks and in dips. Those at the Fermi level are averaged over about 0.1 eV, so beside a steep edge they take in its tail.", "These states are calculated without spin–orbit coupling, which would split Au 5d and Hf 5d."], "caution": "Some of these results are doubtful; see the notes after them.", "structure": {"cell": {"a": 4.538, "b": 6.413, "c": 7.1, "beta": 108.14}, "sites": [["Hf", "1a", 0, 0, 0], ["Au", "2j", 0.5, 0.2615, 0], ["Au", "4o", 0.1717, 0.2531, 0.3441], ["Zn", "1b", 0, 0.5, 0], ["Zn", "2m", 0.3377, 0, 0.6738], ["Zn", "2n", 0.3364, 0.5, 0.6724]], "relaxed_in": "r²SCAN", "starting_structure": "a calculated one from the Alexandria database"}, "values": {"filled_shells": {"Hf 5d": {"electrons_per_atom": 3.5, "centre_eV": -3.27, "lower_mark_eV": -7.1, "upper_mark_eV": -0.4}, "Au 5d": {"electrons_per_atom": 9.7, "centre_eV": -5.27, "lower_mark_eV": -7.1, "upper_mark_eV": -3.8}, "Zn 3d": {"electrons_per_atom": 10.0, "centre_eV": -7.93, "lower_mark_eV": -8.3, "upper_mark_eV": -6.9}}, "states_at_the_fermi_level_per_eV_per_atom": 0.26, "mean_states_per_eV_per_atom_in_ranges_from_the_fermi_level": {"−1.5 to 0 eV": 0.3, "−0.3 to 0 eV": 0.28, "0 to 0.3 eV": 0.28, "0 to 1.5 eV": 0.33}, "shares_at_the_fermi_level_percent": {"Hf 5d": 28, "Au 5d": 12, "Zn 3d": 1, "the rest": 59}, "states_at_the_fermi_level_per_eV_per_atom_of_its_element": {"Hf 5d": 0.87, "Au 5d": 0.065, "Zn 3d": 0.005}}, "ground_state": {"method": "r²SCAN", "program": "our DFT code", "energy_above_hull_meV_per_atom": 44, "magnetic_order": "none"}, "notes_on_the_results": {"notes": ["Within 1.5 eV of the Fermi level the density of states, per eV and atom and averaged over about 0.1 eV, is highest (0.39) at +1.00 eV. Within 1.5 eV of the Fermi level it is lowest (0.26) at the Fermi level.", "The rest of the states lies in shells that aren't named, such as most elements' outer s, or in no orbital, as between the atoms. At the Fermi level it is so large that the named shells are a poor description. Most metals' empty p shells aren't projected on, so their neighbours' counts and shares take in part of that weight.", "The remaining notes are on the crystal's structure and ground state.", "The crystal's structure is within 0.1 Å of space group Cmmm."]}, "run_times": {"this_property": ["Our DFT code, r²SCAN single point with density of states (12 atoms, 288 k-points, 1,500-point k-mesh for the density of states): 96 s on 16 vCPUs (Intel Xeon)."]}}